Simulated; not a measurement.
{"formula": "Cu4Au5Al", "space_group": "P4/mmm", "property": "plasma frequency and Fermi velocity", "method": {"name": "r²SCAN", "program": "The DFT code and BoltzTraP2 26.3.1", "known_error": "In our tests on 28 metals, its plasma frequencies missed the measured ones by 13% in the median and were mostly too high, most of all in the magnets Fe and FeSn, at 1.7 and 2.6 times the measured."}, "notes": ["BoltzTraP2 interpolated the bands from 366 irreducible k-points. The sums over the Fermi surface are at 300 K, without spin–orbit coupling. The plasma frequency is Drude's, unscreened. All electrons are taken to have one mean free path λ, which isn't calculated. Correlations that make electrons heavier are left out."], "structure": {"cell": {"a": 3.181, "c": 14.599}, "sites": [["Cu", "2g", 0, 0, 0.0986], ["Cu", "2g", 0, 0, 0.2954], ["Au", "1c", 0.5, 0.5, 0], ["Au", "2h", 0.5, 0.5, 0.1974], ["Au", "2h", 0.5, 0.5, 0.3982], ["Al", "1b", 0, 0, 0.5]], "relaxed_in": "r²SCAN", "starting_structure": "a calculated one from the Alexandria database"}, "values": {"plasma_frequency_eV": 7.25, "rms_fermi_velocity_1e5_m_per_s": 10.3, "resistivity_times_mean_free_path_1e-16_ohm_m2": 10.1, "lowest_plasma_frequency_eV": 7.02, "highest_plasma_frequency_eV": 7.37, "resistivity_times_mean_free_path_along_best_axis_1e-16_ohm_m2": 9.42, "resistivity_times_mean_free_path_along_worst_axis_1e-16_ohm_m2": 11.7}, "ground_state": {"method": "r²SCAN", "program": "dft", "energy_above_hull_meV_per_atom": 20, "magnetic_order": "none"}, "notes_on_the_results": {"notes": ["The plasma frequency is 7.37 eV in the ab plane and 7.02 along c, with a root mean square of 7.25. On their own k-mesh, these sums have 0.28 states per eV and atom at the Fermi level.", "The resistivity times λ is 9.42 × 10⁻¹⁶ Ω m² in the ab plane and 11.7 along c, with a harmonic mean of 10.1."]}, "run_times": {"this_property": ["r²SCAN single point with band energies (10 atoms, 288 k-points, bands at 63 k-points): 33 s on 4 vCPUs (Intel Xeon).", "r²SCAN single point with band energies, 4 runs (10 atoms, 288 k-points): from 15 s (bands at 366 k-points) to 32 s (bands at 320 k-points) on 16 vCPUs (Intel Xeon), summing to 97 s.", "BoltzTraP2, band interpolation and Boltzmann transport, 3 runs (10 atoms, 8 bands): from 11 s (144 irreducible k-points) to 13 s (366 irreducible k-points) on 4 vCPUs (AMD EPYC), summing to 36 s.", "Together these used 30 vCPU-minutes."]}}